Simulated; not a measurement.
{"formula": "Ac3Cu2RuO9", "space_group": "C2/m", "property": "relaxed structure and formation energy", "method": {"name": "r²SCAN", "program": "dft", "known_error": "On oxides and halides in our tests, it missed measured formation enthalpies by 0.07 eV per atom and volumes by 1% on average."}, "notes": ["A learned potential took the relaxation's first steps, and DFT finished it. No distortion of lower symmetry was looked for, except any that an order of spins or orbitals brings, so the crystal may be unstable against one.", "The values with spin–orbit coupling rest on a further run, with no atom moved and the spins started along c. All the others leave it out.", "The hull is built from a list of measured and predicted phases of these elements, in the same method. Most of those were relaxed by a learned potential and then loosely by DFT, which in a few left the potential's cell as it was.", "In our tests the cohesive energies of 22 transition metals missed by 0.4 eV per atom on average, and a compound carries its elements' errors in proportion.", "A label such as Ac1 counts that element's sites, in the structure's order.", "The formation energy is relative to fcc Cu, fcc Ac, hcp Ru and O₂ molecules.", "Our list of phases has no other structure of this formula, so none was compared.", "r²SCAN binds monovalent Cu in oxides too weakly against divalent Cu and the metal, by about 0.1 eV for each Cu atom in our test against measurement. So it makes Cu₂O unstable against CuO and Cu, though the real one is stable.", "Actinium has no stable isotope, so this crystal is radioactive.", "Without a U, r²SCAN can turn an insulating oxide or halide with moments into a metal.", "The magnetic orders were compared without spin–orbit coupling, which is strong on Ru, and can change which is lowest.", "r²SCAN can give a metal moments that are too large, or that the real one lacks, and can choose the wrong order."], "caution": "Some of these results are doubtful; see the notes after them.", "structure": {"cell": {"a": 9.678, "b": 5.666, "c": 6.962, "beta": 91.25}, "sites": [["Cu", "4i", 0.3355, 0, 0.8344], ["Ac", "2a", 0, 0, 0], ["Ac", "4i", 0.3329, 0, 0.3092], ["Ru", "2c", 0, 0, 0.5], ["O", "2b", 0, 0.5, 0], ["O", "4e", 0.25, 0.25, 0], ["O", "4i", 0.1819, 0, 0.632], ["O", "8j", 0.0627, 0.2407, 0.3231]], "relaxed_in": "r²SCAN", "before_relaxation": {"source": "a calculated one from the Alexandria database", "space_group": "P-3m1", "cell": {"a": 5.656, "c": 6.971}, "sites": [["Cu", "2d", "1/3", "2/3", 0.1629], ["Ac", "1a", 0, 0, 0], ["Ac", "2d", "1/3", "2/3", 0.6852], ["Ru", "1b", 0, 0, 0.5], ["O", "3e", 0.5, 0, 0], ["O", "6i", 0.1635, 0.8365, 0.3339]]}}, "values": {"formation_energy_eV_per_atom": -2.351, "energy_above_hull_meV_per_atom": 1, "cohesive_energy_eV_per_atom": 5.7, "band_gap_eV": 0.0, "states_at_fermi_level_per_eV_per_atom": 0.16, "unenhanced_sommerfeld_coefficient_mJ_per_K2_per_mol_of_atoms": 0.38, "density_g_per_cm3": 9.16, "volume_Å3_per_atom": 12.72, "magnetic_order": "antiferromagnetic", "kind_of_order_is_decided_in_this_method": true, "net_moment_μB_per_formula_unit": 0.0, "formation_energy_with_spin_orbit_eV_per_atom": -2.346, "band_gap_with_spin_orbit_eV": 0.0, "states_at_fermi_level_with_spin_orbit_per_eV_per_atom": 0.17, "dimensions_of_bonding": 3, "is_polar": false, "nearest_neighbours_Å": {"Ru–O": 1.94, "Cu–O": 1.95, "Ac–O": 2.67}, "neighbours": {"Cu": "6 O at 1.95 to 2.09 Å [CuO₆ octahedron, angles 86 to 95°]", "Ac1 and Ac2": "12 O at 2.67 to 3.14 Å [AcO₁₂ cuboctahedron]", "Ru": "6 O (4 at 1.94 and 2 at 1.97 Å) [RuO₆ octahedron]", "O1 and O2": "2 Cu at 1.95 to 2.02 Å (180° apart) and 4 Ac at 2.68 to 2.83 Å", "O3 and O4": "1 Ru at 1.94 to 1.97 Å, 1 Cu at 2.03 to 2.09 Å (Ru–O–Cu 164 to 169°) and 4 Ac at 2.67 to 3.14 Å"}, "shortest_distances_of_other_pairs_Å": {"Cu–Ac": 3.31, "Ac–Ru": 3.48, "Ac–Ac": 3.84, "Cu–Cu": 3.89, "Cu–Ru": 3.95}, "lowest_mixture_of_other_formulas": [{"formula": "Ac5Ru2O12", "space_group": "C2/m", "share_of_atoms": 0.633, "formation_energy_eV_per_atom": -2.871, "structure_is_by_analogy": true}, {"formula": "CuO", "space_group": "C2/c", "share_of_atoms": 0.2, "formation_energy_eV_per_atom": -0.771, "structure_is_from": "the Materials Project"}, {"formula": "AcCuO3", "space_group": "Pm-3m", "share_of_atoms": 0.167, "formation_energy_eV_per_atom": -2.277, "structure_is_from": "the Materials Project"}], "energy_above_that_mixture_meV_per_atom": 1}, "notes_on_the_results": {"notes": ["The states at the Fermi level are averaged over about 0.1 eV. Its bands overlap so little that this average may be what gives it most of them, so they and the Sommerfeld coefficient are only rough.", "The crystal's relaxation began in space group P-3m1 with 15 atoms in the primitive cell, and didn't keep that symmetry.", "Through its 6 O, Cu shares faces with 8 Ac, and corners with 3 Cu (Cu–O–Cu 180°) and 3 Ru. Through its 12 O, Ac1 shares faces with 6 Cu, 6 Ac and 2 Ru, and corners with 12 Ac. Through its 12 O, Ac2 shares faces with 5 Cu, 6 Ac and 3 Ru, and corners with 12 Ac. Through its 6 O, Ru shares faces with 8 Ac, and corners with 6 Cu.", "Against the structure on which the magnetic orders were first compared, the lowest one's relaxation strains the crystal by up to 1.4% and shifts atoms by up to 0.29 Å.", "It has no gap, as the valence and conduction bands overlap, by at least 0.10 eV.", "With spin–orbit coupling it has no gap, as the valence and conduction bands overlap by at least 0.10 eV. Without it there is none, as they overlap by at least 0.10 eV. The two overlaps come from different k-points, so a change in them needn't all be the coupling's."]}, "run_times": {"relaxation_and_ground_state": ["The learned potential PET-MAD, first guess at the structure, which DFT may not use (15 atoms): 20 s on 4 vCPUs (AMD EPYC).", "r²SCAN single point, 5 runs (15 atoms): from 23 s (144 k-points, light settings) to 97 s (144 k-points, spin-polarised, light settings) on 4 vCPUs (Intel Xeon), summing to 4.7 min.", "r²SCAN single point, 13 runs (spin-polarised): from 25 s (30 atoms, 72 k-points, light settings) to 9.3 min (30 atoms, 432 k-points) on 16 vCPUs, summing to 30 min.", "r²SCAN relaxation, 4 runs (spin-polarised): from 3.4 min (15 atoms, 288 k-points, 8 steps) to 31 min (30 atoms, 120 k-points, 12 steps) on 16 vCPUs (Intel Xeon), summing to 55 min.", "r²SCAN single point with band energies, 2 runs (30 atoms, 432 k-points, spin-polarised): 4.3 min (bands at 164 k-points) and 11 min (bands at 23 k-points) on 16 vCPUs.", "r²SCAN single point with density of states (30 atoms, 45 k-points, 360-point k-mesh for the density of states, spin-polarised): 4.6 min on 16 vCPUs (Intel Xeon).", "r²SCAN+SOC single point with density of states (30 atoms, 45 k-points, 360-point k-mesh for the density of states): 27 min on 16 vCPUs (Intel Xeon).", "r²SCAN+SOC single point with band energies (30 atoms, 45 k-points, bands at 11 k-points): 10 min on 16 vCPUs (Intel Xeon).", "Together these used 38 vCPU-hours."]}}